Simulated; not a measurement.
{"formula": "Tl2Cr2TiSe6", "space_group": "C2/m", "property": "effective masses", "method": {"name": "r²SCAN+rVV10 without spin–orbit coupling or phonons, as the bare bands' conductivity masses, averaged over each edge's carriers at 300 K", "program": "The DFT code and BoltzTraP2 26.3.1", "known_error": "We have no test on magnets, whose masses depend strongly on the functional."}, "notes": ["A carrier's mass is the harmonic mean over directions.", "The distance to the next band is the least at one k-point, among the states within 0.1 eV of the edge.", "A density-of-states mass is that of one band with both spins which would hold as many carriers.", "Spin–orbit coupling on its heavy atoms can change the masses markedly.", "The moments are held in their order, which a real crystal may have lost at 300 K. Another order, even of nearly the same energy, can halve or double a heavy mass.", "Coordinates of k are in the reciprocal axes of the conventional cell.", "The remaining notes are on the crystal's structure and ground state.", "Without a U, the gap in r²SCAN+rVV10 of a compound with moments on an open d shell can be several times too narrow.", "With spin–orbit coupling a gap in r²SCAN+rVV10 is usually too narrow, so it needn't be nearer the real one than the gap without.", "r²SCAN+rVV10 can choose the wrong magnetic order, or give one to a crystal that really has none."], "caution": "Some of these results are doubtful; see the notes after them.", "structure": {"cell": {"a": 6.355, "b": 11.03, "c": 7.966, "beta": 105.31}, "sites": [["Tl", "4g", 0, 0.1641, 0], ["Cr", "4h", 0, 0.3316, 0.5], ["Ti", "2c", 0, 0, 0.5], ["Se", "4i", 0.2774, 0, 0.3152], ["Se", "8j", 0.2306, 0.1665, 0.6857]], "relaxed_in": "r²SCAN+rVV10", "starting_structure": "a calculated one from the Alexandria database"}, "values": {"electron_mass_mₑ": 1.7, "electron_masses_by_direction_mₑ": {"along b": 1.0, "at 3° from the normal to the ab plane": 2.0, "at 3° from a": 3.7}, "electron_density_of_states_mass_mₑ": 2.0, "effective_density_of_conduction_states_at_300_K_per_cm3": 7.2e+19, "conduction_bottom_at": "near k = (0.36, 0, −0.24)", "distance_to_the_next_conduction_band_of_its_spin_eV": 0.07, "distance_to_the_conduction_bottom_of_the_other_spin_eV": 0.07, "hole_mass_mₑ": 0.48, "hole_masses_by_direction_mₑ": {"normal to the ab plane": 0.21, "along a": 1.4, "along b": 1.5}, "hole_density_of_states_mass_mₑ": 0.79, "effective_density_of_valence_states_at_300_K_per_cm3": 1.8e+19, "valence_top_at": "zone-boundary point k = (0, 0, 0.5)", "distance_to_the_next_valence_band_of_its_spin_eV": 0.12, "distance_to_the_valence_top_of_the_other_spin_eV": 0.0}, "ground_state": {"method": "r²SCAN+rVV10", "program": "dft", "energy_above_hull_meV_per_atom": 11, "magnetic_order": "ferromagnetic"}, "notes_on_the_results": {"notes": ["The gap of these bands, 0.46 eV, is well under HSE06's, 0.82, but HSE06 can overstate the gaps of such compounds, so either may be the nearer.", "The real crystal may be a metal, without these band edges."]}, "run_times": {"this_property": ["r²SCAN+rVV10 single point with band energies, 6 runs (11 atoms, 160 k-points, spin-polarised): from 22 s (bands at 1 k-point) to 2.5 min (bands at 320 k-points) on 16 vCPUs (Intel Xeon), summing to 8.7 min.", "BoltzTraP2, band interpolation and Boltzmann transport (11 atoms, 13 bands, 563 irreducible k-points): 11 s on 4 vCPUs (AMD EPYC).", "Together these used 2.3 vCPU-hours."]}}